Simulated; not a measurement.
{"material": "amorphous Al₄₀Hf₃₇Si₂₃ oxide", "family": "amorphous high-κ oxides", "design": {"base": "Al", "second": "Hf", "second_percent": 37, "third": "Si", "third_percent": 23, "fourth": null, "fourth_percent": 0, "nitrogen": 0}, "nominal_atomic_percent": {"Al": 14.29, "Hf": 13.21, "O": 64.29, "Si": 8.21}, "method": "The learned potential PET-MAD-S 1.6 cooled 6 melts of about 98 atoms (starting temperature 4200 to 4400 K) at 92 to 98 K/ps, with its pressure corrected to DFT's, to 45% of their starting temperature, and then to 300 K in a few ps. r²SCAN+rVV10 then relaxed each glass's atoms and volume at 0 K. Springs kept the hot anions from pairing. So fast a quench leaves more disorder than a real glass has, and the composition may really crystallise or unmix. VASP then calculated the cells in r²SCAN+rVV10 at one k-point, without spin. A cell counts as relaxed if no force is over 0.15 eV/Å. A learned potential proposes how the ions follow a strain or a field, and directions in which it slides are pinned. That can leave one cell's modulus a fifth too high. The moduli are Voigt's averages, an upper bound. Neighbours are counted within 1.32 times the cation's usual distance to its three nearest anions, and their means are over the cations. The mean bond length averages each kind of bond's median. The formation energy is from the elements' crystals and molecules, whose runs had their own cutoff and k-meshes, with no correction. The electrons' responses are plain r²SCAN's. The spectrum is of independent electrons on a finer mesh, with the empty bands raised by HSE06's shift. Tauc's line is fitted where α is 30,000 to 200,000 per cm, and no gap is given where it ends well below the cells' lowest transitions. The index is at 633 nm, from ε∞ in a finite field, with that spectrum's dispersion.", "check_against_measurements": {"summary": "Against measurements on dense films and bulk glasses of oxides and oxynitrides, this method's mean error, and its root-mean-square error in a change, were: density 1% low and 5% (45 cases); Young's modulus 18% low and 21% (29 cases); index 1% high and 3% (34 cases); dielectric constant κ 3% low and 37% (76 cases); Tauc gap 13% low and 23% (31 cases, and 1 with no value). Over amorphous materials of all sorts, they were 1% high and 2% for 50 bond lengths, and 1% high and 13% for 53 coordination numbers. No formation energy or thermal conductivity was compared.", "properties": {"density": {"bar": "met", "least_change_taken_as_resolved": "12%"}, "Young's modulus": {"bar": "missed, with an error in a change of 21% (23% among films), against a bar of 11% and 64% for predicting no change", "least_change_taken_as_resolved": "26%"}, "refractive index": {"bar": "missed, with an error in a change of 4.1% among films, against a bar of 3.5% and 19% for predicting no change", "least_change_taken_as_resolved": "7%"}, "dielectric constant κ": {"bar": "missed, with an error in a change of 37% (45% among films), against a bar of 15% and 90% for predicting no change", "least_change_taken_as_resolved": "57%"}, "Tauc gap": {"bar": "missed, with an error in a change of 23%, against a bar of 9% and 39% for predicting no change", "least_change_taken_as_resolved": "26%"}, "mean bond length": {"bar": "missed, with an error in a change of 2.7% among films, against a bar of 2% and 22% for predicting no change", "least_change_taken_as_resolved": "4%"}, "mean coordination number": {"bar": "missed, with an error in a change of 13% (15% among films), against a bar of 10% and 69% for predicting no change", "least_change_taken_as_resolved": "17%"}}}, "density_g_per_cm3": {"mean": 5.572, "standard_error": 0.035, "cells": 6}, "youngs_modulus_gpa": {"mean": 121.253, "standard_error": 4.225, "cells": 6}, "refractive_index": {"mean": 1.81, "standard_error": 0.007, "cells": 4}, "static_dielectric_constant": {"mean": 10.557, "standard_error": 0.264, "cells": 4}, "tauc_gap_ev": {"mean": 5.86, "standard_error": 0.066, "cells": 4}, "mean_coordination": {"mean": 5.019, "standard_error": 0.036, "cells": 6}, "mean_bond_length_angstrom": {"mean": 1.915, "standard_error": 0.003, "cells": 6}, "formation_energy_ev_per_atom": {"mean": -3.33, "standard_error": 0.003, "cells": 6}, "reuss_lower_bound_on_youngs_modulus_gpa": 107.983, "neighbours": {"Al": {"O": {"number": 4.452, "median_distance_angstrom": 1.806}}, "Hf": {"O": {"number": 6.231, "median_distance_angstrom": 2.111}}, "O": {"Al": {"number": 0.989, "median_distance_angstrom": 1.806}, "Hf": {"number": 1.286, "median_distance_angstrom": 2.111}, "Si": {"number": 0.513, "median_distance_angstrom": 1.635}}, "Si": {"O": {"number": 4.042, "median_distance_angstrom": 1.635}}}, "spectrum": {"note": "Near and below the gap it includes the defect states that so fast a quench leaves.", "photon_energy_ev": [4.9, 5.4, 5.9, 6.4, 6.9, 7.4, 7.9, 8.4, 8.9], "epsilon_2": [0.0, 0.003, 0.048, 0.249, 0.739, 1.603, 2.265, 2.881, 2.997]}, "notes_on_the_results": {"remarks": ["HSE06's highest filled and lowest empty levels at Γ, which may be a defect's, lie 5.39, 5.63, 5.54, 5.25 eV apart in the cells. It puts the six levels on each side of the gap 1.16 eV further apart, on average, than r²SCAN does.", "Tauc's line is fitted to the cells' mean r²SCAN spectrum of independent electrons, raised by that much, where α is 30,000 to 200,000 cm⁻¹. α first reaches 10,000 cm⁻¹ at 6.00 eV and 100,000 cm⁻¹ at 6.85 eV.", "The cells' own indices are 1.790, 1.819, 1.811, 1.819, and those cells' mean density is 5.590 g/cm³."]}, "run_times": ["melt and quench on the learned potential PET-MAD-S 1.6 (with VASP's single points, to correct its pressure), 6 runs (98 atoms): 4,872 to 12,192 s each on 4 vCPUs (AMD EPYC).", "r²SCAN+rVV10 relaxation in VASP, 6 runs (98 atoms): 278 to 568 s each on 16 vCPUs (AMD EPYC, Intel Xeon).", "r²SCAN response to a field in VASP, 4 runs (98 atoms): 1,222 to 1,753 s each on 16 vCPUs (AMD EPYC).", "r²SCAN+rVV10 force constants in VASP, 4 runs (98 atoms): 407 to 749 s each on 16 vCPUs (AMD EPYC, Intel Xeon).", "r²SCAN+rVV10 elastic constants in VASP, 6 runs (98 atoms): 652 to 1,143 s each on 16 vCPUs (AMD EPYC, Intel Xeon).", "HSE06 levels in VASP, 4 runs (98 atoms): 112 to 198 s each on 16 vCPUs (AMD EPYC, Intel Xeon).", "r²SCAN optical spectrum in VASP, 4 runs (98 atoms): 483 to 687 s each on 16 vCPUs (AMD EPYC)."]}